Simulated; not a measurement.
{"formula": "Ca2Bi2O5", "space_group": "P2_1/c", "property": "Seebeck coefficient against doping and temperature", "of": {"carriers": "holes"}, "method": {"name": "Boltzmann equation at a constant relaxation time, on HSE06's bands with spin–orbit coupling, as our own script fitted them to its levels and r²SCAN's", "program": "The DFT code and BoltzTraP2 26.3.1", "known_error": "In our only tests with gaps over 1 eV in r²SCAN, on three oxides and TiCoSb, whose gaps reach 2.2 eV, it fell short of all 14 measured coefficients, typically by a third."}, "notes": ["BoltzTraP2 interpolated the bands from 183 k-points that symmetry leaves distinct, and misses further points near the edges by about 1 meV.", "Each mass is that of one parabolic band with as many holes and the same conductivity or Seebeck coefficient.", "The values without an axis are for grains of all orientations side by side. In so low a symmetry the axes are the conductivity's principal ones, which are found anew at each doping and temperature.", "While one sign of carrier conducts, the coefficient depends on how the relaxation time changes with energy, and not on its length. The second set of values has scattering in proportion to the density of states, which in doped crystals missed measurements by more, nearly always falling short, and sometimes had the wrong sign.", "The highest power factor is sought among the dopings of 10¹⁷ to 10²¹ per cm³ that give the coefficient the carriers' own sign, and leave the Fermi level within 0.5 eV of the gap.", "Doping only moves the Fermi level in the static crystal's bands, which is crude at 10²¹ per cm³. Phonon drag and polarons are left out, and whether the crystal can be so doped or so heated isn't calculated.", "The remaining notes are on the crystal's structure and ground state.", "With spin–orbit coupling a gap in r²SCAN is usually too narrow, so it needn't be nearer the real one than the gap without."], "structure": {"cell": {"a": 7.034, "b": 6.665, "c": 6.243, "beta": 104.15}, "sites": [["Ca", "4e", 0.3892, 0.0811, 0.2093], ["Bi", "4e", 0.1235, 0.6187, 0.2297], ["O", "2a", 0, 0, 0], ["O", "4e", 0.3104, 0.6779, 0.9396], ["O", "4e", 0.3339, 0.1041, 0.8197]], "relaxed_in": "r²SCAN", "starting_structure": "a guess, made by putting other elements into another crystal's structure, and relaxing or resizing it with learned potentials"}, "values": {"net_doping_per_cm3": [1e+18, 1e+19, 1e+20, 1e+21], "seebeck_coefficient_microvolt_per_K": {"300 K": [536, 342, 175, 48], "600 K": [648, 450, 258, 91], "900 K": [699, 501, 305, 124]}, "seebeck_coefficient_with_scattering_by_density_of_states_microvolt_per_K": {"300 K": [429, 238, 98, 31], "600 K": [563, 367, 189, 60], "900 K": [632, 435, 245, 84]}, "seebeck_coefficient_by_axis_microvolt_per_K": {"best conducting": {"300 K": [544, 351, 182, 49], "600 K": [654, 456, 263, 94], "900 K": [705, 507, 311, 129]}, "second": {"300 K": [542, 349, 179, 48], "600 K": [650, 453, 260, 92], "900 K": [700, 501, 305, 121]}, "third": {"300 K": [497, 304, 145, 43], "600 K": [616, 419, 232, 78], "900 K": [672, 474, 280, 103]}}, "conductivity_over_relaxation_time_1e18_per_ohm_m_s": {"300 K": [0.031, 0.31, 3.0, 26], "600 K": [0.029, 0.28, 2.8, 25], "900 K": [0.026, 0.26, 2.6, 23]}, "conductivity_over_relaxation_time_by_axis_1e18_per_ohm_m_s": {"best conducting": {"300 K": [0.042, 0.42, 4.2, 39], "600 K": [0.041, 0.41, 4.1, 38], "900 K": [0.039, 0.39, 3.9, 36]}, "second": {"300 K": [0.035, 0.35, 3.5, 31], "600 K": [0.033, 0.33, 3.3, 30], "900 K": [0.031, 0.31, 3.1, 28]}, "third": {"300 K": [0.016, 0.15, 1.2, 7.7], "600 K": [0.011, 0.11, 1.0, 7.3], "900 K": [0.0089, 0.089, 0.85, 6.6]}}, "fermi_level_below_the_valence_band_top_eV": {"300 K": [-0.08, -0.02, 0.05, 0.22], "600 K": [-0.24, -0.12, 0.01, 0.21], "900 K": [-0.42, -0.24, -0.06, 0.19]}, "conductivity_mass_in_electron_masses": {"300 K": [0.91, 0.92, 0.95, 1.1], "600 K": [0.99, 0.99, 1.0, 1.1], "900 K": [1.1, 1.1, 1.1, 1.2]}, "seebeck_mass_in_electron_masses": {"300 K": [1.4, 1.4, 1.7, 1.6], "600 K": [1.6, 1.7, 1.7, 1.6], "900 K": [1.6, 1.6, 1.6, 1.6]}, "highest_power_factor_over_relaxation_time_1e10_W_per_m_K2_s": {"300 K": 10, "600 K": 25, "900 K": 38}, "doping_at_that_power_factor_per_cm3": {"300 K": 2e+20, "600 K": 4e+20, "900 K": 6e+20}, "seebeck_coefficient_at_that_power_factor_microvolt_per_K": {"300 K": 122, "600 K": 153, "900 K": 163}, "gap_of_these_bands_eV": 2.74}, "ground_state": {"method": "r²SCAN", "program": "dft", "energy_above_hull_meV_per_atom": 51, "magnetic_order": "none"}, "notes_on_the_results": {"notes": ["The bands are r²SCAN's, corrected by a fit to HSE06's own levels at 38 k-points. Near the edges the fit misses a point that is left out of it by about 2 meV, on average.", "The bands have a gap of 2.74 eV, against a gap of 2.20 eV in r²SCAN with spin–orbit coupling.", "Within 0.3 eV of their top, the valence bands have maxima at Γ (one valley) and at Γ (one valley, 0.04 eV lower).", "The remaining notes are on the crystal's structure and ground state.", "Another structure of this formula, one from the Materials Project in space group P-1, lies 44 meV per atom below the crystal.", "Without spin–orbit coupling, a wide gap in r²SCAN of an oxide of Bi is typically within about 10% of the measured edge of absorption."]}, "run_times": {"this_property": ["r²SCAN+SOC single point with band energies, 6 runs (18 atoms, 36 k-points): from 16 s (bands at 48 k-points) to 63 s (bands at 30 k-points) on 16 vCPUs, summing to 3.3 min.", "Gaussian-process model of a hybrid's correction to the bands, 3 runs: 1 s each on 4 vCPUs (AMD EPYC), summing to 3 s.", "HSE06+SOC single point with band energies, 3 runs (18 atoms, 18 k-points, light settings): from 1.7 min (bands at 12 k-points) to 1.9 min (bands at 9 k-points) on 32 vCPUs (Intel Xeon), summing to 5.5 min.", "BoltzTraP2, band interpolation and Boltzmann transport (18 atoms, 6 bands, 183 irreducible k-points): 5 s on 4 vCPUs (AMD EPYC).", "BoltzTraP2, band interpolation and search for valleys (18 atoms, 6 bands, 183 irreducible k-points): 3 s on 4 vCPUs (AMD EPYC).", "Together these used 3.8 vCPU-hours."]}}